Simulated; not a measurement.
{"formula": "SrFe2(P2O7)2", "space_group": "P-1", "property": "refractive index and optical absorption", "method": {"name": "r²SCAN+U by independent particles, moved to HSE06's gap, without excitons, local fields, phonons or spin–orbit coupling", "program": "dft", "known_error": "We have no test on magnets, and in our tests on 54 other crystals with direct gaps over 1.2 eV, it missed the refractive index measured below the gap by 3% on average."}, "notes": ["In a magnet one shift for all transitions is crude, and those within an ion's own shell, which colour many such crystals, are missing.", "The onsets share the error of HSE06's gap. In our tests on 44 magnetic insulators of 3d metals, HSE06 missed the measured gap, mostly an edge of absorption, by 0.7 eV on average, and was usually too wide.", "Coordinates of k are in the reciprocal axes of the conventional cell.", "The remaining notes are on the crystal's structure and ground state.", "In our tests on oxides, the gap in r²SCAN with a U missed measured ones by 0.5 eV on average, and was about as often too wide as too narrow.", "r²SCAN+U can choose the wrong magnetic order, or give one to a crystal that really has none."], "structure": {"cell": {"a": 4.815, "b": 7.147, "c": 7.847, "alpha": 89.92, "beta": 87.62, "gamma": 72.84}, "sites": [["Sr", "1a", 0, 0, 0], ["Fe", "1b", 0, 0, 0.5], ["Fe", "1e", 0.5, 0.5, 0], ["P", "2i", 0.0362, 0.3794, 0.2446], ["P", "2i", 0.3815, 0.2307, 0.7012], ["O", "2i", 0.0895, 0.1932, 0.3444], ["O", "2i", 0.1116, 0.6473, 0.9202], ["O", "2i", 0.1793, 0.1008, 0.7077], ["O", "2i", 0.1897, 0.4473, 0.6509], ["O", "2i", 0.313, 0.4331, 0.2084], ["O", "2i", 0.3821, 0.8203, 0.4358], ["O", "2i", 0.4918, 0.2401, 0.8821]], "relaxed_in": "r²SCAN+U (U = 2.5 eV on Fe)", "starting_structure": "a measured one from the Crystallography Open Database"}, "values": {"refractive_index_at_long_wavelengths": 1.73, "electronic_permittivity": 2.99, "refractive_index_at_589_nm": 1.76, "refractive_index_at_589_nm_by_polarisation": {"at 29° from b": 1.74, "at 44° from a": 1.75, "at 47° from a": 1.79}, "birefringence_at_long_wavelengths": 0.04, "birefringence_at_589_nm": 0.05, "abbe_number": 27, "onset_of_direct_absorption_at_1_per_μm_eV": 4.09, "onset_above_band_gap_eV": 0.16, "onset_of_direct_absorption_at_10_per_μm_eV": 4.17, "direct_absorption_at_589_nm_per_μm": 0, "efficiency_of_an_ideal_solar_cell_0.5_μm_thick_by_direct_absorption_percent": 0.0}, "ground_state": {"method": "r²SCAN+U", "program": "dft", "energy_above_hull_meV_per_atom": 0, "magnetic_order": "ferrimagnetic"}, "notes_on_the_results": {"notes": ["Every transition is moved up by 1.11 eV, which makes the least direct gap 4.03 eV, as in HSE06. The band gap in HSE06 is 3.93 eV, and without a phonon or the flip of a spin nothing is absorbed between the two.", "The transition across r²SCAN+U's least direct gap, at the zone-boundary point k = (0.5, 0.5, 0.5), is weak: its Kane energy 2|p|²/m is 0.03 eV, as a mean over polarisations. No transition at that point up to 3.0 eV higher has a mean Kane energy of 1 eV.", "Some polarisation reaches 1 per μm at 4.08 eV, and at 4.16 eV all of them do, a spread of 0.08 eV.", "Up to 11 eV, the mean ε₂, smoothed, has peaks of 2.1 at 4.6 eV and 1.3 at 5.4 eV.", "The remaining notes are on the crystal's structure and ground state.", "Its opposed Fe moments are equal, as in an antiferromagnet, and it counts as ferrimagnetic only because no symmetry relates their sites."]}, "run_times": {"this_property": ["HSE06 single point with band energies (21 atoms, 30 k-points, bands at 7 k-points, spin-polarised): 2.9 min on 16 vCPUs (AMD EPYC).", "r²SCAN+U single point with independent-particle optics, 2 runs (21 atoms, 160 k-points, spin-polarised): 71 s (1 k-point for the optics, 47 empty bands) and 15 min (73 empty bands) on 16 vCPUs (AMD EPYC).", "Together these used 5.1 vCPU-hours."]}}